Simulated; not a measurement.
{"material": "amorphous SiO₂/largely crystalline HfO₂ with an oxide layer of 50% Ga and 50% Sn, at 3.6×10¹⁴ cations/cm²", "family": "thinner and thicker dipole layers between amorphous silica and largely crystalline hafnia", "design": {"dopant": "Sn", "codopant": "Ga", "share": 50, "cations": 4}, "added_cations_1e14_per_cm2": {"Ga": 1.81, "Sn": 1.81}, "method": "Learned potentials made this structure. NEP89 quenched the two films, and PET-MAD relaxed them, and then, with every mass set to 25 u, melted the middle of the stack at 5000 K, held it at 3200 K for 4.5 ps, cooled it to 1400 K in 9 ps and then to 100 K, and relaxed it. r²SCAN at 500 eV (PAW, Γ point, dipole correction) then relaxed it for up to 12 steps, towards 0.12 eV/Å. Atoms tagged 0 stayed where the potentials put them, and those tagged 2 moved as one body. The undoped stacks' and crystalline oxides' values were calculated beforehand in the DFT code, with the same PAW files. A threshold shift is the vacuum step of a blank, which is the same stack with a layer of HfO₂, less this stack's. The blank's layer has as many cations as this one. What HSE06 adds to the blank is taken from a blank with eight. No cell was tested for whether bonds still join the silica to the hafnia.", "check_against_measurements": "At this dose the method failed its check. With La, Al and Y, mean shifts from the blank were 0.165 V off, where predicting no shift gives 0.166, though the three came out in the measured order. From the stack with no layer, which wasn't the check's zero, they were 0.05 V off. The measured values were interpolated or scaled from other doses, and the other elements and quantities are unchecked at this one. No measured shift was compared for Ga. No measured shift was compared for Sn.", "limits": "There is no silicon channel, gate metal or fixed charge, and the layer was put at the interface by hand. The potentials have no explicit long-range electrostatics. PET-MAD's energies favour large dipoles more than r²SCAN's do, so it probably exaggerates differences between layers. The slab's free faces can set its gap. The melt's height is fixed by an assumed volume for each oxide, which the added thickness mostly repeats.", "note": "This is one small glass. Its step scatters from glass to glass by 0.6 to 1.2 V, depending on the layer, so only the mean of many is a prediction. A state's shares are as the DFT code divides it among the atoms, and another division would give other shares.", "zero_of_the_shifts": "The blank only adds HfO₂ to HfO₂, which should shift nothing, yet its vacuum step lies 0.21 ± 0.05 V from that of the stack with no layer, for an unknown cause. So the zero of these shifts is unsure by about that much, and those from the blank were mostly more negative than the measured ones.", "threshold_shift_of_all_cells_V": {"mean": 0.028, "standard_error": 0.079, "cells": 119, "mean_from_the_stack_with_no_layer": 0.277}, "r2SCAN": {"vacuum_step_hafnia_less_silica_eV": -2.186, "slab_gap_eV": 3.307, "highest_filled_state_shares": {"O": 0.96, "Si": 0.03, "Hf": 0.0, "Ga": 0.01, "Sn": 0.0}, "lowest_empty_state_shares": {"O": 0.58, "Si": 0.02, "Hf": 0.07, "Ga": 0.02, "Sn": 0.31}, "threshold_shift_V": 0.106, "largest_force_left_eV_per_angstrom": 0.109, "dopants": {"Ga": {"effective_coordination_number": 4.39, "oxygen_bond_angstrom": 1.896, "share_of_its_oxygens_on_Si": 0.33, "share_of_its_oxygens_on_Hf": 0.78}, "Sn": {"effective_coordination_number": 4.26, "oxygen_bond_angstrom": 1.992, "share_of_its_oxygens_on_Si": 0.38, "share_of_its_oxygens_on_Hf": 0.62}}, "Si_O_Si_bridges": 41, "oxygens_on_one_Si": 14, "O_O_bonds": 0}, "structure_from_the_learned_potentials": {"cell_angstrom": [10.5, 10.5, 28.0], "elements": "O O O O O Si O Si O O O O Si O Si O Si O Si O O O O Si O Si Si Si O Si O O O Si O Si Si O Si Si O O Si O O Si O Si O O O O O O O Si Si O O O O Si O O O O O O Si O O Si O Hf O O O O Hf Hf O O Hf O O Hf O O Hf O Hf O O O O O Hf O Hf O O O O O O O Hf O O O Hf Hf Hf O O Hf O Hf Hf O O O Hf Hf Hf O O O O O O Hf Hf Hf O O Hf O O O O O O Hf Ga O O O O O Sn Ga Sn O O", "tags": "00010111010101100110000000010110111000000010110111001100010111111011110112222121121122112121222212112222122121122112121222111122211211121111121211111111111", "positions_angstrom": [[1.98, 3.914, 8.004], [7.871, 2.614, 8.121], [5.545, 5.747, 6.626], [4.986, 8.141, 10.454], [4.013, 0.08, 6.045], [2.196, 0.657, 11.797], [5.183, 5.618, 10.433], [2.048, 5.234, 11.023], [9.98, 6.447, 5.244], [8.53, 9.918, 17.902], [4.756, 4.007, 8.393], [6.826, 1.242, 11.687], [0.583, 4.335, 8.733], [7.08, 9.543, 10.091], [3.991, 8.218, 15.423], [0.914, 9.46, 8.983], [7.845, 2.907, 6.506], [3.08, 4.056, 10.55], [1.988, 0.061, 9.553], [8.814, 4.104, 5.985], [8.344, 1.584, 5.671], [6.611, 7.559, 8.303], [1.002, 4.284, 5.59], [5.262, 9.753, 6.662], [1.362, 9.98, 6.469], [8.335, 0.04, 6.193], [10.143, 5.045, 6.084], [8.255, 9.77, 14.134], [5.351, 8.254, 6.038], [9.074, 6.975, 14.176], [9.366, 5.99, 15.512], [2.798, 0.661, 8.297], [6.874, 3.697, 12.763], [7.803, 0.107, 11.085], [4.952, 2.149, 14.957], [9.176, 7.733, 5.882], [5.084, 4.227, 6.824], [10.095, 8.07, 7.179], [2.203, 3.553, 6.416], [0.196, 9.522, 7.534], [6.27, 3.27, 6.256], [4.989, 9.603, 8.249], [6.826, 2.835, 11.414], [9.394, 0.018, 7.448], [8.874, 0.893, 10.11], [4.59, 4.19, 9.976], [2.123, 1.965, 6.111], [4.313, 6.833, 11.107], [8.345, 9.945, 12.508], [8.132, 3.297, 10.564], [6.756, 10.362, 6.533], [8.835, 9.25, 5.264], [4.261, 6.722, 12.698], [3.259, 8.023, 16.908], [10.26, 2.956, 8.906], [2.582, 0.539, 6.698], [6.294, 7.138, 6.755], [2.958, 10.07, 10.791], [7.734, 7.048, 6.074], [7.018, 4.673, 15.084], [9.244, 3.568, 13.996], [7.903, 4.458, 13.734], [8.384, 5.914, 13.158], [2.753, 6.645, 10.606], [1.306, 1.22, 10.521], [10.331, 5.324, 7.686], [5.439, 3.021, 10.652], [0.705, 5.061, 10.152], [8.838, 2.387, 9.416], [3.629, 1.691, 17.211], [3.7, 4.014, 6.007], [5.925, 8.71, 9.287], [3.868, 4.574, 14.421], [1.825, 7.354, 21.228], [5.322, 0.671, 22.756], [0.074, 0.984, 20.93], [5.322, 3.478, 22.694], [1.56, 5.682, 15.344], [8.826, 2.104, 21.224], [7.048, 3.202, 18.567], [8.438, 4.697, 18.394], [1.822, 0.671, 22.751], [3.693, 3.279, 18.494], [7.093, 1.793, 17.077], [5.326, 8.731, 22.702], [5.326, 7.355, 21.233], [1.954, 7.502, 19.094], [5.551, 4.18, 17.58], [3.576, 10.02, 22.328], [8.018, 8.195, 14.461], [0.076, 10.022, 22.326], [3.172, 4.973, 17.565], [3.574, 0.985, 20.936], [8.825, 5.918, 22.754], [5.32, 5.917, 22.756], [7.079, 8.763, 20.751], [8.899, 0.93, 16.574], [0.074, 6.237, 20.934], [5.483, 0.717, 16.176], [5.278, 7.622, 19.173], [1.823, 5.918, 22.749], [3.574, 6.238, 20.934], [1.821, 3.478, 22.689], [7.074, 6.239, 20.941], [3.128, 1.742, 12.523], [3.568, 3.508, 20.739], [0.072, 4.767, 22.318], [2.059, 10.066, 18.671], [0.074, 8.758, 20.748], [8.823, 2.198, 19.108], [10.355, 3.417, 18.561], [3.571, 4.768, 22.32], [5.323, 2.103, 21.227], [5.393, 9.907, 17.938], [8.932, 7.695, 19.138], [7.076, 10.021, 22.332], [5.334, 2.29, 19.21], [1.823, 2.103, 21.22], [6.98, 8.641, 18.546], [1.828, 8.729, 22.698], [8.823, 3.479, 22.692], [0.07, 3.509, 20.735], [1.867, 6.439, 17.289], [5.275, 5.04, 15.788], [0.06, 9.212, 18.58], [1.538, 2.712, 15.134], [7.073, 3.512, 20.741], [7.075, 0.989, 20.942], [8.826, 8.73, 22.706], [0.346, 5.235, 17.848], [9.851, 2.904, 16.637], [7.073, 4.768, 22.325], [8.999, 6.414, 17.503], [3.707, 8.88, 18.69], [0.138, 0.579, 17.586], [8.829, 0.672, 22.753], [1.025, 9.296, 14.4], [1.736, 2.619, 18.913], [0.159, 7.871, 17.121], [2.697, 7.945, 14.435], [7.304, 0.2, 15.114], [3.583, 8.761, 20.746], [1.285, 10.353, 12.837], [8.826, 7.357, 21.234], [2.822, 6.098, 13.742], [4.722, 9.618, 15.259], [10.446, 7.684, 13.777], [7.248, 7.253, 17.206], [1.998, 10.349, 15.7], [1.737, 5.132, 12.61], [0.186, 4.188, 15.19], [1.974, 0.818, 17.23], [3.243, 2.686, 14.205], [9.664, 10.263, 14.904], [4.937, 6.915, 15.43]]}, "structure_after_r2SCAN": {"cell_angstrom": [10.5, 10.5, 28.0], "elements": "O O O O O Si O Si O O O O Si O Si O Si O Si O O O O Si O Si Si Si O Si O O O Si O Si Si O Si Si O O Si O O Si O Si O O O O O O O Si Si O O O O Si O O O O O O Si O O Si O Hf O O O O Hf Hf O O Hf O O Hf O O Hf O Hf O O O O O Hf O Hf O O O O O O O Hf O O O Hf Hf Hf O O Hf O Hf Hf O O O Hf Hf Hf O O O O O O Hf Hf Hf O O Hf O O O O O O Hf Ga O O O O O Sn Ga Sn O O", "tags": "00010111010101100110000000010110111000000010110111001100010111111011110112222121121122112121222212112222122121122112121222111122211211121111121211111111111", "positions_angstrom": [[1.98, 3.914, 8.004], [7.871, 2.614, 8.121], [5.545, 5.747, 6.626], [5.022, 8.175, 10.451], [4.013, 0.08, 6.045], [2.355, 0.669, 11.753], [5.207, 5.655, 10.364], [2.076, 5.254, 11.019], [9.98, 6.447, 5.244], [8.767, 9.957, 17.794], [4.756, 4.007, 8.393], [6.901, 1.28, 11.707], [0.583, 4.335, 8.733], [7.097, 9.583, 10.077], [4.204, 8.259, 15.321], [0.914, 9.46, 8.983], [7.845, 2.907, 6.506], [3.127, 4.085, 10.578], [2.001, 0.046, 9.547], [8.814, 4.104, 5.985], [8.344, 1.584, 5.671], [6.611, 7.559, 8.303], [1.002, 4.284, 5.59], [5.262, 9.753, 6.662], [1.362, 9.98, 6.469], [8.335, 0.04, 6.193], [10.143, 5.045, 6.084], [8.434, 9.799, 14.079], [5.351, 8.254, 6.038], [9.259, 7.022, 14.095], [9.589, 6.023, 15.41], [2.798, 0.661, 8.297], [6.965, 3.762, 12.751], [7.845, 0.132, 11.064], [5.151, 2.195, 14.88], [9.176, 7.733, 5.882], [5.084, 4.227, 6.824], [10.095, 8.07, 7.179], [2.203, 3.553, 6.416], [0.196, 9.522, 7.534], [6.27, 3.27, 6.256], [4.989, 9.603, 8.249], [6.884, 2.872, 11.419], [9.394, 0.018, 7.448], [8.906, 0.911, 10.088], [4.626, 4.206, 9.97], [2.123, 1.965, 6.111], [4.354, 6.858, 11.063], [8.448, 9.965, 12.457], [8.173, 3.325, 10.55], [6.756, 10.362, 6.533], [8.835, 9.25, 5.264], [4.353, 6.735, 12.651], [3.507, 8.049, 16.821], [10.26, 2.956, 8.906], [2.582, 0.539, 6.698], [6.294, 7.138, 6.755], [3.006, 10.026, 10.741], [7.734, 7.048, 6.074], [7.208, 4.73, 15.054], [9.395, 3.621, 13.858], [8.043, 4.519, 13.67], [8.52, 5.977, 13.092], [2.779, 6.668, 10.611], [1.386, 1.227, 10.536], [10.331, 5.324, 7.686], [5.488, 3.065, 10.682], [0.736, 5.056, 10.154], [8.844, 2.397, 9.401], [3.864, 1.724, 17.131], [3.7, 4.014, 6.007], [5.95, 8.732, 9.273], [4.063, 4.61, 14.33], [2.081, 7.391, 21.12], [5.579, 0.708, 22.647], [0.331, 1.022, 20.821], [5.578, 3.515, 22.585], [1.742, 5.698, 15.276], [9.082, 2.141, 21.115], [7.296, 3.247, 18.461], [8.693, 4.729, 18.28], [2.079, 0.709, 22.642], [3.964, 3.322, 18.386], [7.332, 1.847, 16.971], [5.582, 8.768, 22.593], [5.582, 7.392, 21.124], [2.231, 7.508, 18.995], [5.79, 4.227, 17.514], [3.832, 10.057, 22.219], [8.212, 8.232, 14.44], [0.333, 10.059, 22.217], [3.445, 5.001, 17.38], [3.83, 1.023, 20.827], [9.081, 5.956, 22.645], [5.576, 5.955, 22.647], [7.335, 8.8, 20.642], [9.132, 0.983, 16.487], [0.331, 6.275, 20.825], [5.71, 0.754, 16.085], [5.526, 7.66, 19.067], [2.079, 5.955, 22.64], [3.83, 6.276, 20.825], [2.077, 3.516, 22.58], [7.33, 6.276, 20.832], [3.394, 1.727, 12.385], [3.824, 3.545, 20.63], [0.328, 4.804, 22.209], [2.287, 10.088, 18.61], [0.33, 8.796, 20.639], [9.074, 2.245, 18.997], [10.608, 3.461, 18.442], [3.827, 4.805, 22.211], [5.58, 2.141, 21.118], [5.632, 9.938, 17.831], [9.184, 7.734, 19.028], [7.332, 10.058, 22.223], [5.587, 2.316, 19.102], [2.08, 2.14, 21.111], [7.226, 8.67, 18.433], [2.084, 8.766, 22.588], [9.08, 3.517, 22.584], [0.326, 3.546, 20.626], [2.111, 6.465, 17.197], [5.445, 5.091, 15.723], [0.285, 9.257, 18.475], [1.739, 2.738, 14.874], [7.329, 3.55, 20.632], [7.331, 1.026, 20.833], [9.082, 8.768, 22.597], [0.607, 5.317, 17.86], [10.133, 2.976, 16.502], [7.329, 4.806, 22.216], [9.252, 6.44, 17.397], [3.952, 8.911, 18.583], [0.356, 0.66, 17.543], [9.086, 0.709, 22.644], [1.218, 9.323, 14.391], [1.997, 2.654, 18.803], [0.415, 7.934, 17.006], [2.873, 7.982, 14.388], [7.496, 0.235, 15.052], [3.84, 8.799, 20.637], [1.499, 10.446, 12.888], [9.082, 7.395, 21.125], [2.951, 6.118, 13.697], [4.911, 9.674, 15.162], [10.619, 7.745, 13.682], [7.496, 7.281, 17.114], [2.178, 10.36, 15.703], [1.783, 5.16, 12.618], [0.402, 4.202, 14.974], [2.201, 0.865, 17.204], [3.485, 2.727, 14.031], [9.848, 10.303, 14.833], [5.159, 6.963, 15.316]]}, "run_times": ["melt and quench of 2 cells with the learned potential PET-MAD, 64 runs (155 atoms): 1,915 to 4,981 s each on 4 vCPUs (AMD EPYC, Intel Xeon).", "r²SCAN relaxation, 128 runs (155 atoms): 108 to 999 s each on 16 vCPUs (AMD EPYC, Intel Xeon).", "HSE06 single point, 4 runs (155 atoms): 549 to 798 s each on 16 vCPUs (AMD EPYC, Intel Xeon)."]}